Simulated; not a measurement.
{"formula": "Fr2NiCl4", "space_group": "I4/mmm", "property": "altermagnetism and spin splitting", "method": {"name": "r²SCAN+U+rVV10 (U = 2.4 eV on Ni)", "program": "dft", "known_error": "Its classing of a given order agreed with a second analysis for all 137 antiferromagnets in our tests, so it is as sure as the calculated order and structure."}, "notes": ["In the calculated order, spins are opposed in all of the Ni–Ni pairs at 5.03 Å and in none at 7.11 Å. The real crystal's pattern can be another.", "The values leave out spin–orbit coupling.", "The remaining notes are on the crystal's structure and ground state.", "Nearly all the compounds of Fr from which the hull is built are copies of like elements' compounds, so a missing competing phase is likelier than usual.", "In our tests on five chlorides and bromides, the gap in r²SCAN with a U was up to 1.5 eV too narrow.", "r²SCAN+U+rVV10 can choose the wrong magnetic order, or give one to a crystal that really has none."], "structure": {"cell": {"a": 5.025, "c": 16.814}, "sites": [["Fr", "4e", 0, 0, 0.3533], ["Ni", "2a", 0, 0, 0], ["Cl", "4c", 0, 0.5, 0], ["Cl", "4e", 0, 0, 0.1409]], "relaxed_in": "r²SCAN+U+rVV10 (U = 2.4 eV on Ni)", "starting_structure": "a guess, made by putting other elements into another crystal's structure, with its cell estimated from like compounds, by learned potentials and a fit to DFT's volumes"}, "values": {"is_altermagnet": false, "largest_spin_moment_within_a_sphere_μB": 1.67}, "ground_state": {"method": "r²SCAN+U+rVV10", "program": "dft", "energy_above_hull_meV_per_atom": 41, "magnetic_order": "antiferromagnetic"}, "notes_on_the_results": {"notes": ["It isn't an altermagnet, since a translation takes one spin's atoms to the other's, which makes the two spins' bands the same at every k-point. None of the orders that were searched is one."]}}